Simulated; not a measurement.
{"formula": "Mg(O2)F2", "space_group": "C2/m", "property": "orbital make-up of the electronic states", "method": {"name": "r²SCAN+rVV10, with Löwdin's projections of the states", "program": "our DFT code", "known_error": "In our tests on 61 crystals, our DFT code and VASP agreed within 0.05 eV on a centre and 1 point on a share nine times in ten, but another choice of orbitals often changes a share by 10 to 60% of itself, and typically moves a centre by 0.1 eV, or by 0.3 for an early metal's d and 0.7 for a metal's p."}, "notes": ["Our DFT code projects the states on free atoms' orbitals, made orthogonal by Löwdin's method, and our own script averages over energy, so counts and shares are approximate.", "A shell's centre is the mean energy of the middle 80% of its filled states, over all its element's atoms, and its marks are the means around their 10% and 90% points. Its count includes its share of the bonds, so a formally empty shell has one too.", "What a shell has below the lowest energy that is counted, as in the 2s bands of N, O and F, is left out, so its count can be short.", "Energies are from the valence-band top, and states are counted down to −12 eV. A shell may have gaps between its marks, so its centre is a mean and needn't be a level. Weight in a distant band can pull a mark far out, and the centre too.", "The shares of the highest filled and the lowest empty state are means over any states that are degenerate with them. Those within 0.3 eV can differ, since a flatter band nearby can outweigh that state.", "The rest of the states lies in shells that aren't named, such as most elements' outer s, or in no orbital, as between the atoms. Most metals' empty p shells aren't projected on, so their neighbours' counts and shares take in part of that weight.", "The remaining notes are on the crystal's structure and ground state.", "Where the moments lie on non-metals, the gap in r²SCAN+rVV10 can be far narrower than a hybrid functional's.", "r²SCAN+rVV10 can choose the wrong magnetic order, or give one to a crystal that really has none."], "caution": "The crystal's structure or ground state is in some doubt; see the notes after the results.", "structure": {"cell": {"a": 5.302, "b": 3.046, "c": 8.068, "beta": 89.94}, "sites": [["Mg", "2a", 0, 0, 0], ["O", "4i", 0.0152, 0, 0.4261], ["F", "4i", 0.333, 0, 0.1157]], "relaxed_in": "r²SCAN+rVV10", "starting_structure": "a calculated one from the Alexandria database"}, "values": {"filled_shells": {"O 2p": {"electrons_per_atom": 3.7, "centre_eV": -4.78, "lower_mark_eV": -7.4, "upper_mark_eV": -0.3}, "F 2p": {"electrons_per_atom": 5.8, "centre_eV": -4.13, "lower_mark_eV": -5.4, "upper_mark_eV": -3.1}}, "shares_within_0.3_eV_of_the_valence_band_top_percent": {"O 2p": 100}, "shares_within_0.3_eV_of_the_conduction_band_bottom_percent": {"O 2p": 98, "the rest": 2}, "shares_of_the_highest_filled_state_percent": {"O 2p": 100}, "shares_of_the_lowest_empty_state_percent": {"O 2p": 98, "the rest": 2}}, "ground_state": {"method": "r²SCAN+rVV10", "program": "our DFT code", "energy_above_hull_meV_per_atom": 81, "magnetic_order": "antiferromagnetic"}, "notes_on_the_results": {"notes": ["The remaining notes are on the crystal's structure and ground state.", "In its magnetic order, a distortion strains the crystal by up to 0.8% and shifts atoms by up to 0.04 Å, which is averaged out in the structure that is given."]}, "run_times": {"this_property": ["Our DFT code, r²SCAN+rVV10 single point with density of states (10 atoms, 120 k-points, 1,386-point k-mesh for the density of states, spin-polarised): 43 s on 16 vCPUs (AMD EPYC)."]}}